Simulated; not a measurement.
{"formula": "Cr2GeS4", "space_group": "Fd-3m", "property": "optical response and colour of a metal", "method": {"name": "r²SCAN", "program": "dft", "known_error": "In our tests on 21 metals, its reflectance near 633 nm missed the measured one by 4 percentage points in the median, but by 19 to 28 in copper, TiN and AuAl₂, and in an earlier test by 38 in VN."}, "notes": ["The spectrum is that of independent particles, without local fields or spin–orbit coupling. The free electrons' damping isn't calculated, but taken as 0.1 eV. The transitions between bands are smeared by 0.1 eV, and their lifetimes, which would smooth peaks and dips, are left out.", "A reflectance is a flat surface's at normal incidence, and the colour is that of its mirror reflection in daylight. They and ε are means over polarisations. The film is free-standing and has that mean ε, and the sunlight is AM1.5G. The sphere is far smaller than the wavelength, and a value for a range is a mean over photon energy. The dip is the lowest clear local minimum from 390 to 750 nm, and its place is only rough.", "These are the figures of the magnetic order that is given, and can change much with that order. The plasma energy and colour can be far off if the moments are false.", "The lowest plasmon is taken as the first energy at which ε₁ rises through zero with an ε₂ under 2, or under 5 if that zero is sharp. The strongest peak of energy loss can lie far higher. Over 8 eV ε₁ often grazes zero, so the plasmon can be many eV wide, and another zero could have counted. Its energy hasn't been tested against measurement.", "The remaining notes are on the crystal's structure and ground state.", "Without a U, r²SCAN can turn an insulating sulfide or selenide with moments into a metal, as r²SCAN did GaV₄S₈ in our tests, though most such metals had no gap in HSE06 either.", "r²SCAN can give a metal moments that are too large, or that the real one lacks, and can choose the wrong order."], "structure": {"origin_choice": 2, "cell": {"a": 10.28}, "sites": [["Cr", "16c", 0, 0, 0], ["Ge", "8b", 0.375, 0.375, 0.375], ["S", "32e", 0.2356, 0.2356, 0.2356]], "relaxed_in": "r²SCAN", "starting_structure": "a calculated one from the Open Quantum Materials Database"}, "values": {"unscreened_plasma_energy_of_free_electrons_eV": 1.93, "lowest_plasmon_eV": 20.69, "interband_onset_eV": null, "reflectance_percent": {"450 nm": 32, "550 nm": 32, "633 nm": 29, "650 nm": 30}, "permittivity_at_633_nm": {"ε1": 6.4, "ε2": 6.3}, "dip_in_reflectance": {"wavelength_nm": 620, "reflectance_percent": 28}, "interband_ε2": {"0.5 eV": 8.1, "0.75 eV": 4.8, "1 eV": 12, "1.25 eV": 12, "1.5 eV": 6.8, "2 eV": 5.8, "3 eV": 8.1, "5 eV": 9.2}, "colour_CIELAB": {"L*": 62, "a*": -2, "b*": -2, "C*": 3}, "sunlight_absorbed_by_an_opaque_piece_percent": 67, "daylight_through_a_10_nm_film_percent": 49, "absorption_of_a_small_sphere_in_water_um2_per_um3": {"400 to 700 nm": 11, "700 to 1350 nm": 6.6}, "mean_interband_ε2_from_800_to_2500_nm": 9.0}, "ground_state": {"method": "r²SCAN", "program": "dft", "energy_above_hull_meV_per_atom": 86, "magnetic_order": "ferromagnetic"}, "notes_on_the_results": {"notes": ["The mean ε₁ first rises through zero at 0.46 eV, but with an ε₂ of 11 that is too damped to count as a plasmon. The lowest zero that is sharp, or has little loss, is the plasmon at 20.69 eV.", "Up to 8 eV, the mean ε₂ of the transitions between bands has local peaks of 14 at 1.1 eV, 8.9 at 2.9 eV, 10 at 4.0 eV and 10 at 4.9 eV. It is already over 1 at 0.3 eV, the lowest energy that is looked at, so no onset is given. A clear window, in which it stays under 1 just above the plasmon, is looked for only where the plasmon lies under 5 eV.", "Between 0.5 and 5 eV, a small sphere of it in water absorbs with its most prominent peak at 3.04 eV, where its cross-section for each volume is 18 μm² per μm³ and ε is 5.4 + 7.6i. By 5 eV that cross-section has risen further, to 46. The sphere's plasmon needs ε₁ near −3.5 and a small ε₂."]}, "run_times": {"this_property": ["r²SCAN single point with independent-particle optics (14 atoms, 8×8×8 k-mesh, 99 empty bands, spin-polarised): 5.7 min on 16 vCPUs (AMD EPYC)."]}}